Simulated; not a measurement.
{"formula": "Co(VO)2(PO4)2·4H2O", "space_group": "P-1", "property": "Bader charges", "method": {"name": "r²SCAN+U (U = 2.3 eV on Co and 1 eV on V), with Bader's analysis of the density", "program": "our DFT code", "known_error": "In our tests on over 100 crystals, our DFT code's and VASP's mean charges of an element differed by 0.01 e in the median, and by about 0.3 e at most, in perchlorates, where our DFT code's match a calculation with all the electrons."}, "notes": ["Sites are numbered by element in the order of the structure's list, and are given only where an element's atoms differ by 0.05 e or more.", "A Bader charge is not an oxidation state: in a salt it's usually smaller, and in an alloy it also counts how the atoms share the space.", "Our own script averages the atoms' charges, and gives any maximum of the density on a bond between two like atoms of a non-metal or metalloid to those atoms.", "The remaining notes are on the crystal's structure and ground state.", "The crystal's structure is within 0.1 Å of space group I4/m.", "In our tests on oxides, the gap in r²SCAN with a U missed measured ones by 0.5 eV on average, and was about as often too wide as too narrow.", "r²SCAN+U can choose the wrong magnetic order, or give one to a crystal that really has none.", "With a U, an order of the d orbitals can distort a crystal far more than it really does."], "caution": "The crystal's structure or ground state is in some doubt; see the notes after the results.", "values": {"mean_charges_e": {"Co": 1.52, "V": 2.17, "H": 0.64, "P": 3.89, "O": -1.34}, "charges_of_unlike_sites_e": {"O1": -1.49, "O2": -0.9, "O3": -1.25, "O4": -1.25, "O5": -1.49, "O6": -1.49, "O7": -1.49}, "mean_basin_volumes_Å3": {"Co": 9.1, "V": 8.1, "H": 1.7, "P": 2.7, "O": 15.4}}, "structure": {"cell": {"a": 6.252, "b": 6.252, "c": 7.977, "alpha": 112.9, "beta": 112.57, "gamma": 90.01}, "sites": [["Co", "1a", 0, 0, 0], ["V", "2i", 0.2756, 0.2764, 0.5533], ["H", "2i", 0.1179, 0.3042, 0.885], ["H", "2i", 0.2428, 0.4178, 0.1232], ["H", "2i", 0.2983, 0.7601, 0.8815], ["H", "2i", 0.4193, 0.8827, 0.1199], ["P", "2i", 0.2501, 0.7498, 0.5001], ["O", "2i", 0.0137, 0.2968, 0.6372], ["O", "2i", 0.1581, 0.1575, 0.3138], ["O", "2i", 0.1917, 0.2702, 0.002], ["O", "2i", 0.2698, 0.8097, 0.0023], ["O", "2i", 0.2952, 0.6211, 0.6372], ["O", "2i", 0.3387, 0.0147, 0.6367], ["O", "2i", 0.3806, 0.6598, 0.3637]], "relaxed_in": "r²SCAN+U (U = 2.3 eV on Co and 1 eV on V)", "starting_structure": "a measured one from the Crystallography Open Database"}, "ground_state": {"method": "r²SCAN+U", "program": "our DFT code", "energy_above_hull_meV_per_atom": 0, "magnetic_order": "antiferromagnetic", "kind_of_order_is_decided_in_this_method": false}, "notes_on_the_results": {"notes": ["The remaining notes are on the crystal's structure and ground state.", "The crystal's relaxation began in space group I4/m with 27 atoms in the primitive cell, and didn't keep that symmetry.", "The magnetic order is undecided, since the lowest states are too close to rank with confidence.", "The gap depends on the order: in r²SCAN+U and on the same k-points, another state, with a net moment of 5.0 μB per formula unit, has a gap that is 0.21 eV narrower."]}, "run_times": {"this_property": ["Our DFT code, r²SCAN+U single point with Bader charges (54 atoms, 120 k-points, spin-polarised): 3.1 min on 16 vCPUs (AMD EPYC)."]}}